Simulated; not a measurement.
{"formula": "Ba3Lu4O9", "space_group": "R3", "property": "electric field gradients and quadrupole couplings", "method": {"name": "r²SCAN", "program": "dft", "known_error": "In our tests on 74 crystals, 83 quadrupole couplings of various elements lay typically 10% from the measured ones, and within 25% four times in five, though small ones can be far off."}, "notes": ["The gradients are for atoms at rest. Vzz is the tensor's principal value of largest size. A coupling is the size of eQVzz/h, for the isotope's tabulated quadrupole moment Q (Stone, IAEA, INDC(NDS)-0833, 2021). A site's number counts its element's sites in the structure's order.", "Spin–orbit coupling is left out, which can move the gradients at and beside Lu. In our tests it moved some heavy elements' by next to nothing, and Bi's in Bi₂Se₃ by over half.", "The remaining notes are on the crystal's structure and ground state.", "The gap in r²SCAN is typically 20 to 30% too narrow, by our tests."], "values": {"sites": {"Ba1": {"Vzz_1e21_V_per_m2": 13.4, "asymmetry": 0.0, "isotope": "137Ba", "quadrupole_coupling_size_MHz": 76.5, "highest_NQR_line_MHz": 38.2}, "Ba2": {"Vzz_1e21_V_per_m2": 11.1, "asymmetry": 0.0, "isotope": "137Ba", "quadrupole_coupling_size_MHz": 63.3, "highest_NQR_line_MHz": 31.6}, "Ba3": {"Vzz_1e21_V_per_m2": 14.1, "asymmetry": 0.0, "isotope": "137Ba", "quadrupole_coupling_size_MHz": 80.2, "highest_NQR_line_MHz": 40.1}, "Lu1": {"Vzz_1e21_V_per_m2": -11.0, "asymmetry": 0.0, "isotope": "175Lu", "quadrupole_coupling_size_MHz": 930, "highest_NQR_line_MHz": 199}, "Lu2": {"Vzz_1e21_V_per_m2": -7.21, "asymmetry": 0.0, "isotope": "175Lu", "quadrupole_coupling_size_MHz": 608, "highest_NQR_line_MHz": 130}, "Lu3": {"Vzz_1e21_V_per_m2": -9.17, "asymmetry": 0.0, "isotope": "175Lu", "quadrupole_coupling_size_MHz": 773, "highest_NQR_line_MHz": 166}, "Lu4": {"Vzz_1e21_V_per_m2": -16.0, "asymmetry": 0.0, "isotope": "175Lu", "quadrupole_coupling_size_MHz": 1349, "highest_NQR_line_MHz": 289}, "O1": {"Vzz_1e21_V_per_m2": -1.85, "asymmetry": 0.76, "Vzz_axis": "at 16° to its shortest bond (to Lu)", "isotope": "17O", "quadrupole_coupling_size_MHz": 1.14, "highest_NQR_line_MHz": 0.315}, "O2": {"Vzz_1e21_V_per_m2": 1.76, "asymmetry": 0.77, "Vzz_axis": "at 89° to its shortest bond (to Lu)", "isotope": "17O", "quadrupole_coupling_size_MHz": 1.09, "highest_NQR_line_MHz": 0.3}, "O3": {"Vzz_1e21_V_per_m2": 1.96, "asymmetry": 0.46, "Vzz_axis": "at 89° to its shortest bond (to Lu)", "isotope": "17O", "quadrupole_coupling_size_MHz": 1.22, "highest_NQR_line_MHz": 0.351}}}, "structure": {"cell": {"a": 5.999, "c": 24.866}, "sites": [["Ba", "3a", 0, 0, 0], ["Ba", "3a", 0, 0, 0.1617], ["Ba", "3a", 0, 0, 0.5829], ["Lu", "3a", 0, 0, 0.2987], ["Lu", "3a", 0, 0, 0.4234], ["Lu", "3a", 0, 0, 0.7373], ["Lu", "3a", 0, 0, 0.8623], ["O", "9b", 0.0009, 0.5413, 0.5808], ["O", "9b", 0.0137, 0.4429, 0.0247], ["O", "9b", 0.1133, 0.7645, 0.4684]], "relaxed_in": "r²SCAN", "starting_structure": "a calculated one from the Materials Project"}, "ground_state": {"method": "r²SCAN", "program": "dft", "energy_above_hull_meV_per_atom": 0, "magnetic_order": "none"}, "notes_on_the_results": {"notes": ["By Löwdin's projections, O1's p orbital along the axis of Vzz holds 1.68 electrons, and the two across it 1.65 each on average; O2's p orbital along the axis of Vzz holds 1.65 electrons, and the two across it 1.67 each on average; O3's p orbital along the axis of Vzz holds 1.65 electrons, and the two across it 1.67 each on average. These counts move charge from anions to cations, so they compare only between sites with like neighbours, and to about 0.03 electron. So small an imbalance says little about the gradient."]}, "run_times": {"this_property": ["r²SCAN single point with electric field gradients (16 atoms, 196 k-points): 12 s on 16 vCPUs (AMD EPYC).", "r²SCAN single point (16 atoms, 196 k-points): 23 s on 16 vCPUs (AMD EPYC).", "Together these used 9.3 vCPU-minutes."]}}